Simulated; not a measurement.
{"fragment": "SiCl4", "formula": "SiCl4", "covered_by": "acac*, 3 in the cell, or 1.9 a nm²", "abbreviations": {"acac": "acetylacetonate, C5H7O2"}, "face": "NiSi(111)", "about": "Part of a network of reactions for the thermal atomic layer deposition of NiSi on itself. The slab was cut from the crystal at rev-vdW-DF2's lattice (a = 5.156, b = 3.364, c = 5.600 Å), and is 8.2 Å thick, with its lowest 57% of atoms held and Ni and Si outermost. In rev-vdW-DF2 it had the lowest surface energy, by only 1 to 3%, of 39 endings of 9 low-index faces that aren't polar, each in its smallest cell, at chemical potentials midway between those of the film's equilibria with its two neighbouring solids. In rev-vdW-DF2's tests of this slab with Cl, CO and an adatom, a finer k-mesh than the energies' moved an energy of adsorption by up to 0.01 eV (0.8%), a wider cell (where the site was the same) by 0.009 eV (0.7%), and more held layers by 0.03 eV (2.3%), where the percentages are of those energies' mean size.", "method": "Plane-wave PAW DFT in our DFT code. rev-vdW-DF2 made the structures and vibrations, from starts that learned potentials proposed, and r²SCAN+rVV10, optB88-vdW and RPBE are single points on those structures. optB88-vdW is close kin to rev-vdW-DF2, so their agreement shows little. RPBE has no dispersion, so it binds large fragments too weakly, to the slab and to each other. A star marks what is adsorbed. Energies are electronic, with no zero-point energy unless they say so. PET-MAD ran with D3 dispersion. The slab is Ni56Si64, with its lowest 68 atoms held, in a cell of 1.54 nm² by 27.5 Å, with a dipole correction. Its k-mesh is 2×2 shifted for structures and 3×3 shifted for energies, which are extrapolated from a Gaussian smearing of 0.2 eV. Each energy had a search for lower electronic states. rev-vdW-DF2's also tested for a magnet, and the other methods have spin only where it found one. In a bond or a structure the slab's atoms are marked (s) and the layer's (l), and z is from the slab's highest atom under the layer alone. Atoms count as bonded within 1.22 times the sum of their covalent radii plus 0.1 Å, and hollows of different stacking aren't told apart. Wavenumbers are with the slab held still, so by the reduced mass the stretch of a bond to one of its atoms is too low, by up to about half where that atom is much the lighter. The layer is held still too, so the stretch of a heavy atom's bond to one of its light atoms can be several times too low. The layer's copies are spectators, and whatever the equation names is added to them. Every structure has that same count, which stay whole on the slab but are arranged anew, and its energy is taken against the layer alone, as its own search arranged it, which needn't be the lowest way. What is added can squeeze the spectators into the rest of a small cell, which can cost more than on a wide face at this coverage. Only a metal atom that is added, bare or in a complex, may bond to spectators, and not if one of its ligands is their like. Any other bond to one counts as another species, and so as another step. Whether such a layer would form, or last at a process's temperature, isn't tested here.", "the_layer_alone_in_rev-vdW-DF2": {"copies_by_their_bonds": {"C to 1 Ni; C to 1 Si; O to 1 Si (×2)": 2, "C to 1 Si (×2); O to 1 Ni; O to 1 Si": 1}}, "known_errors": ["Against 9 binding energies of H, O and small molecules on Ru, Rh and Ir, derived from measurements, the mean absolute error was 0.33 eV (29% of the mean size) in rev-vdW-DF2, 0.49 (43%) in r²SCAN+rVV10, 0.33 (29%) in optB88-vdW and 0.29 (25%) in RPBE. In rev-vdW-DF2, all of them were too strong. RPBE's error is mostly that of NH₃ and two alkanes, which it binds too weakly or not at all. In rev-vdW-DF2, 7 differences between them of over 0.2 eV (0.61 on average) were 25% off, and 100% had the right sign. So rev-vdW-DF2 missed our pass mark (0.2 eV and 25%, with differences under 50% off and 85% right in sign). Trends between faces are barely tested. No measured case had a halogen, a precursor or a large ligand, or was on Mo or a compound.", "That check is of clean faces. Among spectators only two values were checked, water's binding among O on Ru and CO's barrier to burning among O on Rh (with 0.44 of a layer, against the measured 0.5), and the mean absolute error was 0.18 eV (20% of the mean size) in rev-vdW-DF2, 0.33 (37%) in r²SCAN+rVV10, 0.18 (21%) in optB88-vdW and 0.27 (30%) in RPBE. These are too few for a pass.", "A lower arrangement may exist. A fragment that is no step's reactant has seldom had such a start.", "Of 161 random states and tops on covered faces, a search twice as long from another seed found one lower by over 0.1 eV for 29 (18%), by 1.12 eV at most, and only a higher one for 25. It found one for 1 of the 2 that had none.", "In 14 random cases with no spin in the narrower cells, VASP's r²SCAN+rVV10 gave the saddles' heights over their two ends within 0.008 eV of this program's on average (1.0% of their mean size), and 0.04 eV at worst."], "search": "The learned potential PET-MAD relaxed 56 starts, and then 32 changes to the lowest. The starts brought the free molecule down onto the layer or into a hole in it, or took its poses from the clean face, so a lower form may lie behind a barrier. Another learned potential relaxed the lowest again. DFT relaxed 4 of the proposed structures.", "reaction": "SiCl4(g) → SiCl4*", "its_energy_eV": {"covered": {"rev-vdW-DF2": -0.51, "r²SCAN+rVV10": -0.54, "optB88-vdW": -0.69, "RPBE": 0.28, "range": "0.97 eV, 192% of their mean size (0.18 eV without RPBE)", "signs": "differ, but only by RPBE's"}, "clean": {"rev-vdW-DF2": -0.41, "r²SCAN+rVV10": -0.44, "optB88-vdW": -0.52, "RPBE": 0.24}}, "rise_from_the_clean_face_eV": {"rev-vdW-DF2": -0.11, "r²SCAN+rVV10": -0.1, "optB88-vdW": -0.17, "RPBE": 0.04, "range": "0.21 eV, 200% of their mean size (0.07 eV without RPBE)", "signs": "differ, but only by RPBE's"}, "in_rev-vdW-DF2": {"bonded": "it lies clear of the slab", "bonded_on_the_clean_face": "no bond to the slab", "bonds_to_the_slab_Å": "none, and the nearest contact is 3.73 Å", "own_bonds_Å": {"Cl1–Si2": 2.04, "Si2–Cl3": 2.03, "Si2–Cl4": 2.03, "Si2–Cl5": 2.04}, "bader_charge_e": -0.02, "bader_charges_e": {"Cl1": -0.72, "Si2": 2.86, "Cl3": -0.72, "Cl4": -0.72, "Cl5": -0.72}, "work_function_eV": {"the_layer_alone": 3.85, "with_it": 3.95}, "wavenumbers_cm-1": "12 26 32 36 39 40 140 142 208 208 210 395 577 588 591", "to_the_nearest_spectators_Å": ["Cl4–O(l) 3.08", "Cl3–H(l) 3.09", "Cl3–O(l) 3.13"], "structure_Å": "Cl1 0.00 0.00 6.13; Si2 0.85 -0.82 4.46; Cl3 1.44 0.68 3.23; Cl4 -0.52 -1.99 3.52; Cl5 2.46 -1.93 5.02; O(l) -2.52 -3.45 1.68; H(l) 4.41 1.18 2.55; O(l) 0.55 3.36 1.86"}, "notes": ["Some of the clean face's values are from a cell of another width."], "run_times": ["a search for a fragment's layers with the learned potential PET-MAD (190 atoms): 1,984 s on 16 vCPUs (AMD EPYC).", "anneals by molecular dynamics, and relaxations with a learned potential, and not DFT (162 atoms): 159 s on one shared H100.", "relaxations with a learned potential, and not DFT, 2 runs (162 to 167 atoms): 2 to 3 s each on one shared H100.", "rev-vdW-DF2 relaxation of a slab in our DFT code, 8 runs (162 to 167 atoms): 160 to 764 s each on 16 vCPUs (AMD EPYC, Intel Xeon).", "rev-vdW-DF2 single point on a slab in our DFT code, with a search for lower electronic states, 3 runs (162 to 167 atoms): 80 to 1,312 s each on 16 vCPUs (AMD EPYC, Intel Xeon).", "a search for a fragment's poses with the learned potential PET-MAD (125 atoms): 670 s on 16 vCPUs (AMD EPYC).", "a search for a fragment's poses among spectators with the learned potential PET-MAD (167 atoms): 1,095 s on 16 vCPUs (AMD EPYC).", "r²SCAN+rVV10 single point on a slab in our DFT code, with a search for lower electronic states, 2 runs (162 to 167 atoms): 316 to 442 s each on 16 vCPUs (AMD EPYC).", "optB88-vdW single point on a slab in our DFT code, with a search for lower electronic states, 2 runs (162 to 167 atoms): 122 to 317 s each on 16 vCPUs (AMD EPYC, Intel Xeon).", "RPBE single point on a slab in our DFT code, with a search for lower electronic states, 2 runs (162 to 167 atoms): 77 to 87 s each on 16 vCPUs (AMD EPYC).", "rev-vdW-DF2 force constants of an adsorbate by finite differences in our DFT code (167 atoms): 2,127 s on 16 vCPUs (Intel Xeon)."]}